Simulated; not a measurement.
{"formula": "BaMn(SO4)2", "space_group": "P321", "property": "piezoelectric response", "method": {"name": "r²SCAN+U (U = 1.7 eV on Mn), from the Berry phases and stresses of strained cells, the Born charges and the vibrations at Γ, at 0 K, with those charges from Berry phases, and with the electronic permittivity in HSE06, in its magnetic order", "program": "dft", "known_error": "In our tests of r²SCAN on three crystals like wurtzite, d₃₃ was 2 to 20% from the measured one, and a soft crystal's coefficients, or those whose electrons' and atoms' parts largely cancel, can be much further off; none of those tests was on a magnet."}, "notes": ["Perturbation theory here doesn't take r²SCAN with spin, so the electronic permittivity, on which k² and g rest in part, is HSE06's. In our tests HSE06's electronic permittivity was 5% below the measured one in MnO, and 7 to 25% below PBEsol+U's in four oxides.", "The coefficients are the independent ones of one domain, in Voigt's notation, with x along a and y in the plane of a and b. e is for a held strain, and d for a free crystal. Both change sign in the inverted crystal.", "The remaining notes are on the crystal's structure and ground state.", "In our tests on oxides of divalent Mn or Ni, the gap in r²SCAN with a U was mostly too narrow, by up to 1.8 eV.", "r²SCAN+U can choose the wrong magnetic order, or give one to a crystal that really has none."], "caution": "Some of these results are doubtful; see the notes after them.", "values": {"largest_longitudinal_e_C_per_m2": 0.14, "largest_longitudinal_d_pC_per_N": 2.1, "largest_shear_d_pC_per_N": 4.5, "size_of_hydrostatic_d_pC_per_N": 0.0, "largest_longitudinal_g_mV_m_per_N": 29.6, "largest_thickness_coupling_k2_percent": 0.5, "largest_shear_thickness_coupling_k2_percent": 1.0, "largest_clamped_film_e31f_C_per_m2": 0.19, "largest_harvesting_figure_GPa": 0.49, "e_C_per_m2": {"e11": -0.14, "e14": -0.09}, "d_pC_per_N": {"d11": -2.1, "d14": -2.1}, "elastic_constants_GPa": {"C11": 57.8, "C12": -1.6, "C13": 30.7, "C33": 84.3, "C44": 31.4, "C14": 6.3}}, "structure": {"cell": {"a": 5.106, "c": 7.653}, "sites": [["Ba", "1a", 0, 0, 0], ["Mn", "1b", 0, 0, 0.5], ["S", "2d", "1/3", "2/3", 0.2519], ["O", "2d", "1/3", "2/3", 0.0582], ["O", "6g", 0.112, 0.7527, 0.3128]], "relaxed_in": "r²SCAN+U (U = 1.7 eV on Mn)", "starting_structure": "a calculated one, made by putting other elements into a structure from the Materials Project or the Crystallography Open Database and relaxing it with the learned potential PET-OMat"}, "ground_state": {"method": "r²SCAN+U", "program": "dft", "energy_above_hull_meV_per_atom": 18, "magnetic_order": "ferromagnetic", "kind_of_order_is_decided_in_this_method": false}, "notes_on_the_results": {"notes": ["The longitudinal e is largest in size along a, at −0.14 C/m². Of that, +0.19 comes from the electrons with the atoms held, and −0.33 from the atoms' shifts, to which the vibration at 1096 cm⁻¹ (56% O and 44% S, by kinetic energy) gives −0.27.", "A plate's most nearly longitudinal thickness vibration has a coupling k² of up to 0.5%, with the plate's normal along a. Along it, the static permittivity with the cell held is 8.0, and the stiffness against stretching is 58 GPa. A shear thickness vibration's k² is up to 1.0%, with the normal along (x, y, z) = (0.00, 0.98, 0.22). Its motion is along (x, y, z) = (1.00, 0.00, 0.00), with an e of 0.15 C/m² in size and a stiffness at zero field of 32.5 GPa. The static permittivity along that normal is 8.0.", "In a film that its substrate holds in the plane, the transverse coefficient e₃₁,f, which is the charge on its faces for a stretch in the plane, is up to 0.19 C/m² in size, with the film's normal along a. With that normal, e₃₁,f is +0.19 C/m² for a stretch along (x, y, z) = (0.00, 0.83, −0.56), against +0.02 for one across that. Of the +0.19, −0.11 comes from the electrons with the atoms held, and +0.30 from the atoms' shifts, to which the vibration at 1096 cm⁻¹ (56% O and 44% S, by kinetic energy) gives +0.32. The harvesting figure e₃₁,f²/ε is up to 0.49 GPa, with the normal along a, where the film's relative permittivity is 8.1.", "In size, the largest longitudinal d is 2.1 pC/N, along a. The largest voltage coefficient g of a plate with electrodes on its faces, which is d over the free crystal's permittivity, both along its normal, is 29.6 mV m/N, along a. The largest shear coefficient of any cut is 4.5 pC/N in size, with the field along (x, y, z) = (0.00, 0.97, 0.22), and the shear in a plane that contains the field. The crystal isn't polar, so an equal pressure on all sides gives no polarisation.", "Without the outer atoms of its molecular groups or complex anions, the crystal is within 0.2 Å of having an inversion centre. So the effect rests on the orientation that those have here.", "For comparison, the crystal was relaxed again and calculated wholly in PBEsol, with a U of 3.9 eV on Mn. Its volume there is 0.5% smaller. Its gap on the k-mesh is then 4.96 eV. That gives a largest longitudinal e of 0.13 C/m² and d of 2.1 pC/N. That relaxation, and any run in PBEsol with phonons or Berry phases, count in this record's times, but not in its values.", "The remaining notes are on the crystal's structure and ground state.", "The magnetic order is undecided, since the lowest states are too close to rank with confidence.", "The gap depends on the order: in r²SCAN+U and on the same k-points, another state, with opposed spins and no net moment, has a gap that is 0.10 eV wider."]}, "run_times": {"this_property": ["r²SCAN+U finite-difference Γ-point phonons with their ground state (12 atoms, 75 k-points, spin-polarised): 75 s on 16 vCPUs (Intel Xeon).", "r²SCAN+U single point with Berry-phase polarisation, 6 runs (12 atoms, spin-polarised): from 11 s (75 k-points) to 30 s (100 k-points) on 4 vCPUs (Intel Xeon), summing to 2.3 min.", "r²SCAN+U single point with Berry-phase polarisation, 12 runs (12 atoms, 75 k-points, spin-polarised): 4 to 10 s each on 16 vCPUs, summing to 93 s.", "HSE06 single point (12 atoms, 18 k-points, spin-polarised): 13 s on 16 vCPUs (Intel Xeon).", "HSE06 DFPT permittivity and Born charges with their ground state (12 atoms, 18 k-points, further k-points of its own for the field's response, spin-polarised): 46 s on 16 vCPUs (AMD EPYC).", "PBEsol+U single point, 2 runs (12 atoms, spin-polarised): 14 s (288 k-points) and 16 s (75 k-points) on 4 vCPUs.", "PBEsol+U relaxation (12 atoms, 75 k-points, spin-polarised, 6 steps): 19 s on 4 vCPUs (Intel Xeon 6975P-C).", "PBEsol+U single point with band energies, 3 runs (12 atoms, 288 k-points, spin-polarised): from 28 s (bands at 13 k-points) to 36 s (bands at 60 k-points) on 4 vCPUs (Intel Xeon 6975P-C), summing to 92 s.", "PBEsol+U DFPT Γ-point phonons, permittivity and Born charges with their ground state (12 atoms, 75 k-points, further k-points of its own for the field's response, spin-polarised): 46 s on 16 vCPUs (Intel Xeon).", "PBEsol+U single point with Berry-phase polarisation, 5 runs (12 atoms, 100 k-points, spin-polarised): 9 to 16 s each on 4 vCPUs (Intel Xeon), summing to 67 s.", "Together these used 96 vCPU-minutes."]}}